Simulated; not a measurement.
{"film": "ZrAl3", "face": "D0₂₃-ZrAl₃(110)", "precursor": "Zr(N(CH3)2)3Cp", "co_reactants": ["AlCl3", "H2"], "abbreviations": {"CpH": "cyclopentadiene, C5H6", "Cp": "cyclopentadienyl, C5H5"}, "about": "A calculated cycle of thermal atomic layer deposition (ALD), in growth on one face of the film itself, so it says nothing of nucleation on another material. Its values are calculated, and use a measurement only where they say so. The precursor and the process may never have been tried, and volatility wasn't calculated. * marks an adsorbed species, (g) a gas and (s) a solid. Formulas show which atoms are joined, and no multiple bonds.", "caveat": "In rev-vdW-DF2's tests of this slab with Cl, CO and an adatom, a finer k-mesh than the energies' moved an energy of adsorption by up to 0.03 eV (1.9%), a wider cell (where the site was the same) by 0.01 eV (0.7%), and more held layers by 0.05 eV (3.6%), where the percentages are of those energies' mean size. The film is taken to be this form of the crystal, though it may grow in another, or be amorphous.", "series": ["Thermal ALD on D0₂₃-ZrAl₃(110) with AlCl3 and then H2, in which the metal's precursor changes", "Thermal ALD on D0₂₃-ZrAl₃(110) from Zr(N(CH3)2)3Cp, in which the co-reactant changes", "Thermal ALD from Zr(N(CH3)2)3Cp and AlCl3 and then H2, in which the film or its face changes"], "conditions": "Zr(N(CH3)2)3Cp at 10 Pa for 2 s, then AlCl3 at 100 Pa for 10 s, then H2 at 100 Pa for 10 s, each followed by 5 s in vacuum. Single AlCl3 units are in equilibrium with larger molecules, which are taken to land as such units with no barrier.", "method": {"slab": "The slab was cut from the crystal at rev-vdW-DF2's lattice (a = 4.007, c = 17.296 Å), and is 8.6 Å thick, with its lowest 57% of atoms held and Al outermost. In rev-vdW-DF2 it had the lowest surface energy of 26 endings of 5 low-index faces that aren't polar, each in its smallest cell, at chemical potentials midway between those of the film's equilibria with its two neighbouring solids.", "dft": "Plane-wave PAW DFT in our DFT code. Each adsorbed fragment and each step was calculated alone on a slab about 11 to 14 Å wide. Learned potentials proposed poses and paths, and rev-vdW-DF2 gave the structures and the adsorbates' harmonic vibrations. r²SCAN+rVV10, optB88-vdW and RPBE are single points on those. optB88-vdW is close kin to rev-vdW-DF2, so their agreement shows little. RPBE has no dispersion, and can leave a molecule unbound on those structures, which acts as a false barrier to its landing, so its kinetics means little for bulky precursors.", "network": "The steps were listed by rule: the loss of each ligand, the scissions of small fragments, chosen transfers of H and of ligands, and the ways to volatile products. A step outside that list may be faster. A metal complex or silane that any of our cycles doses is taken only in the pose in which it lands, even where a step makes it on the face. Some have a form that is lower by 0.2 to about 2 eV, so such a step can be far too slow. A larger ligand breaks down only by the one or two routes that a rough search with the learned potential PET-MAD found easiest, and takes H in one order. That choice matters: for one Ru precursor, adding other cycles' carbon fragments cut the growth 7 to 600 times, and the precursor's own deposition thousands of times. The co-reactant by itself runs on all this cycle's steps, which depend on the precursor's ligands, so its own deposit, and whether growth counts as self-limited, can differ greatly between cycles on one face.", "rates": "Harmonic transition-state theory, on the adsorbates' own modes less a saddle's lowest, with those under 50 cm⁻¹ raised to that, and ideal gases with their full entropy. There's no tunnelling, and equivalent paths count once. Diffusion and a molecule's landing in its adsorbed state are assumed to have no barrier. An atom joins or leaves a solid, with no barrier, as a bare adatom. On a flat face a lone one usually lies well above the solid, so the last ligand may leave more easily at a real step or island. A metal atom can also do so with one of the face's O, as at a kink, and in a further run with one halogen. Either can give etching, which may or may not be real. Where DFT's layers of a compound film's own elements, or of Al or Zn, gather into islands, atoms also pass straight between those and the solids, which can speed etching as well as growth, though a step's values are a lone adatom's. Other atoms first have to leave theirs.", "simulation": "Our own mean-field rate equations, with 15 sites a nm² and nothing fitted to measurements, ran from the clean face for up to 100 cycles. Residues can go on building up for thousands, so even a growth that isn't marked as still changing may later fall, or stop. By-products never return, one with a metal, Si or B but no C or H leaves no faster than its vapour pressure in that functional allows (where it isn't also a reactant, and the calculated solids and 100 Pa of O2 can make it up; RPBE's is often many powers of ten above the others', and can give false etching), and the face keeps its structure. In a cycle, residues stay on top and block the face, and a solid that their chemical potentials favour is only noted. The precursor was also run by itself, on the steps that all its cycles on this face share, and once more with its metal's carbides, nitrides, oxides and phosphides free to grow and one atomic layer of the film within reach. Any carbon of its own can also become graphite, with no barrier, in a third such run, and in no other. In those three its own O, and its N except on a nitride, are crowded as its other fragments are. No other solid has a surface of its own, so the model can miss the growth of an oxide that ends a real window. The cycles ended sooner only where they repeated exactly, or were very slow to integrate. Any others are marked as still changing if their deposit varied by over 5% plus 0.005 atoms a nm² in the last 30, unless they swing. A swing's mean can depend on the time steps. The metal and each calculated compound of the film's two elements can grow, with no barrier to nucleation or to mixing, though a bare metal atom reaches a compound only through its pure solid, and one atomic layer of the earlier film can react in each cycle, or in the whole of a reactant's run by itself. Many windows rest on that depth. Bare foreign adatoms that are under 1e-20 a site name no solid, unless the face also holds islands of them, or bare carbon chains.", "crowding": "A fragment's binding weakens as in DFT's layers of it, or of one with the same two or more atoms other than H, and steeply beyond the densest, which a small cell can make too sharp for a large ligand. Any other, and NH3, is raised by the layer's spreading pressure times its van der Waals footprint, and if it's volatile by at most its binding. Any attraction in DFT's layers is left out, unless single atoms gather into islands. A gas with a calculated vapour pressure counts as volatile above 1e-4 Pa, a sharp switch that can itself start or stop the growth. Only this cycle's own layers lend their curves, so another cycle on this face may crowd the same fragment differently. A molecule that may lie on top of the layer takes almost no room, so one that evaporates slowly can pile up past a layer. A metal complex's saddle is raised as its reactants are, and any other by the mean of its two sides. There are no hydrogen bonds between unlike species, so NH3 and H2O are hindered too much. In 5678 of our rev-vdW-DF2 calculations of a fragment or a saddle in a layer of another, made after this rule was chosen, the mean rise was 0.52 eV, and 0.80 eV by this rule, whose mean error was 0.50 eV (77% of the rises' mean size). 40% of those layers were of O, CO, Cl or F, and 75% on pure metals. A full layer can jam, since a step's products need their whole size in it, which can give a false lack of growth. Growth can be very sensitive to those sizes: making one residue 7% smaller cut one cycle's a hundredfold, and giving fragments that differ only in H their own sizes, in place of one, moved some onsets by over 200 K, in several functionals alike. The model also assumes that H crowds only H, that bare metal atoms crowd only each other, that a co-reactant's own O, N, halogen, Si, B, Al or Zn species crowd only each other (but for O beside a halide or oxide precursor), and that all the rest crowd each other. In DFT's layers those groups do crowd each other. The assumption stands in for a real layer's defects and for reactions on top of it, so the groups' amounts can add up to more than a real face holds. One further run has a single group. Where a layer was calculated in two cells, and its lone fragment binds more strongly in the wider one than in the narrower, that gain is left out, as is any smaller repulsion."}, "checks_against_measurements": ["This model missed our pass mark against published processes (70% of each outcome right, and temperatures within 50 K, better than guessing their median and 75% in order). So did an earlier version, whose cases guided its changes. It ran at its own doses, on flat faces, and is fitted to no case, but wasn't built blind to any. Growth counted, self-limited or not, at any temperature that the paper tried, unless one foreign solid stayed favoured. The figures are rev-vdW-DF2's. Its new cases are too few for a pass. Of 6 processes that grew the metal, it grew it in 3, but all of those are just old cases with one more dose. In 6 that grew an oxide or a nitride, it grew no metal, but nothing else either. For 7 precursors, its temperatures of decomposition were a mean 219 K from the published ones (42% of the absolute temperature; +162 K with its sign), or 120 K (23%; +40 K) if their carbon can become graphite, against 85 K for guessing their median. Many of the published ones are only upper bounds, and one is disputed. On the old cases, which are no test of the changes, it grew the metal in 19 of the 24 that did (RPBE in 4, and rev-vdW-DF2 in 2 if every adsorbate crowds every other), and wrongly in 3 of the 11 that didn't. It was off by 78 K (16%; +58 K) in 18 lowest reported temperatures of growth, against 47 K for guessing, and by 267 K (50%; +255 K) in 8 of decomposition, or 126 K (24%; +37 K) with graphite, against 86 K. Temperatures outside 50 to 650 °C count as those ends, and without graphite 9 of the 15 precursors didn't decompose below 650 °C. Most of the processes that grew the metal burn the ligands of Ru, Rh or Ir, and none confirms the model's growth from a chloride, or of a silicide or an aluminide.", "The model also missed our pass mark on published processes for Co, Cu, Ni, Pt, W and four nitrides, with no silicide or aluminide among them. They were listed beforehand, but the model was then changed after runs on closely related cycles, and a few weren't calculated. In rev-vdW-DF2 it grew the metal in 13 of 15 that did (7 if every adsorbate crowds every other, and 4 in RPBE), though two of those were only a Cu precursor's own decomposition. The count stayed at 13 until more of nitrogen's steps were added, which made it 14, but that came after these results had been seen, so the gain is no test. It grew the metal in just 2 of 12 more that had been set aside as poorer tests. It grew a conducting nitride in 2 of 10 that did, and only from 450 °C. Of 28 that gave an oxide, another nitride or nothing, it wrongly grew the conductor in 11 (4 with that crowding), and nothing in 14. With O₂ or O₃ as the only co-reactant, all 12 processes of Co, Cu, Ni and W really gave oxides, but it gave the metal in 7. It was off by a mean 122 K (23% of the absolute temperature; +89 K with its sign) in 11 lowest reported temperatures of growth, most of all on the nitrides, against 79 K for guessing their median. In 11 temperatures of decomposition, many only bounds and none on Cu or Ni, it was off by 264 K (51%; +264 K), or 135 K (26%; +84 K) with graphite, against 66 K. Those figures count as 650 °C the 2 that didn't grow below that, and the 7 that didn't decompose (1 with graphite).", "Against the tabulated enthalpies of 26 whole reactions of 12 precursors (halides, carbonyls and RuO₄), for each molecule of precursor, the mean absolute error was 1.57 eV (47% of the mean size) in rev-vdW-DF2, 1.59 (47%) in r²SCAN+rVV10, 1.94 (57%) in optB88-vdW and 1.76 (52%) in RPBE. Every one was too far uphill in every method, so the methods' spread doesn't show this error. VASP repeated three of them in all but RPBE, and was a further 0.05 to 0.36 eV uphill (2% to 13% of the error). In rev-vdW-DF2, 93 differences between them of over 0.3 eV (5.1 on average) were 15% off, and 95% had the right sign. So rev-vdW-DF2 missed our pass mark (0.5 eV and 15%). For 3 that burn two precursors' ligands, the mean absolute error was 5.53 eV (8.9% of the mean size) in rev-vdW-DF2, 4.46 (7.1%) in r²SCAN+rVV10, 5.67 (9.1%) in optB88-vdW and 4.88 (7.8%) in RPBE. So rev-vdW-DF2 missed our pass mark (the same).", "Against 15 barriers of small molecules on Ru, Rh, Ir and NiAl, derived from measurements (three are those of functionals that match molecular beams, one of them RPBE), the mean absolute error was 0.41 eV (46% of the mean size) in rev-vdW-DF2, 0.50 (55%) in r²SCAN+rVV10, 0.35 (39%) in optB88-vdW and 0.16 (18%) in RPBE. On average rev-vdW-DF2 put the 7 from the gas 0.56 eV (77%) too low, the 5 splittings on the surface 0.29 eV (31%) too low and the 3 recombinations 0.28 eV (22%) too high. In rev-vdW-DF2, 29 differences between them of over 0.2 eV (0.87 on average) were 58% off, and 86% had the right sign. So rev-vdW-DF2 missed our pass mark (0.2 eV and 25%, with differences under 50% off and 85% right in sign). RPBE met it. Trends between faces are barely tested. No measured case had a halogen, a precursor or a large ligand, or was on Mo or a silicide.", "Against 9 binding energies of H, O and small molecules on Ru, Rh and Ir, derived from measurements, the mean absolute error was 0.33 eV (29% of the mean size) in rev-vdW-DF2, 0.49 (43%) in r²SCAN+rVV10, 0.33 (29%) in optB88-vdW and 0.29 (25%) in RPBE. In rev-vdW-DF2, all of them were too strong. RPBE's error is mostly that of NH₃ and two alkanes, which it binds too weakly or not at all. In rev-vdW-DF2, 7 differences between them of over 0.2 eV (0.61 on average) were 25% off, and 100% had the right sign. So rev-vdW-DF2 missed our pass mark (0.2 eV and 25%, with differences under 50% off and 85% right in sign). Trends between faces are barely tested. No measured case had a halogen, a precursor or a large ligand, or was on Mo or a compound."], "this_network": {"fragments": 96, "steps": {"with a saddle": 142, "with no saddle on their lowest proposed path": 1, "with an estimated top": 3, "dropped, since a fragment of theirs falls apart by itself": 1}, "layers": 18}, "how_steps_are_given": "Each functional's list is the reaction energy and the barrier (electronic, in eV), and log10 of the rate constant per second at 200, 300 and 400 °C. All are for the bare face, and count from reactants that lie apart, so crowding changes them. A rate is the constant times each reactant's coverage, and a landing's is for one site at its dose's pressure. The bonds and the prefactor are rev-vdW-DF2's, and the prefactor goes with the electronic barrier at 300 °C. The lists of fastest steps rank only scissions, chosen transfers and desorption, and not additions or most other reverse steps, which may be faster.", "cycle": {"simulation": "rev-vdW-DF2's at 400 °C", "outcome": "etching, with solid C favoured; a dose converts or removes nearly all of the main solid within reach, so the amounts may depend on that assumed depth", "route": "A closed route for one unit of film, which doesn't run at any useful rate. It's pieced together from the commonest steps in any of that simulation's cycles, with a preference for taking up a co-reactant and for ordinary by-products.", "net": {"reaction": "Zr(N(CH3)2)3Cp(g) + 5/2 [AlCl3]2(g) + 15/2 H2(g) → ZrAl3(s) + 2 AlHCl2(g) + 3 CH3NCH2(g) + 5/2 C2H4(g) + 11 HCl(g)", "electronic energy, and free energy at 200, 300 and 400 °C with each gas at 1 bar, in eV": {"rev-vdW-DF2": [18.91, 12.68, 11.44, 10.22], "r²SCAN+rVV10": [20.3, 14.06, 12.82, 11.6], "optB88-vdW": [19.98, 13.74, 12.5, 11.29], "RPBE": [16.18, 9.94, 8.71, 7.49]}, "agreement": "The functionals agree on the sign at 300 °C, where they differ by up to 4.11 eV, or 36% of its mean size."}, "doses": [{"dose": "Zr(N(CH3)2)3Cp", "sum": "Zr(N(CH3)2)3Cp(g) → Zr(cyclo[CCHCHCHCH])* + 3 CH3NCH2(g) + 2 H2(g)", "steps": [{"step": "Zr(N(CH3)2)3Cp(g) → Zr(N(CH3)2)3(Cp)*", "rev-vdW-DF2": [-1.64, 0.0, 3.7, 3.6, 3.6], "r²SCAN+rVV10": [-1.84, 0.0, 3.7, 3.6, 3.6], "optB88-vdW": [-1.74, 0.0, 3.7, 3.6, 3.6], "RPBE": [0.44, 0.44, -10.4, -9.4, -8.6]}, {"step": "Zr(N(CH3)2)3(Cp)* → Zr(N(CH3)2)2(Cp)* + N(CH3)2*", "rev-vdW-DF2": [-2.13, 0.16, 9.8, 10.1, 10.3], "r²SCAN+rVV10": [-2.2, 0.2, 9.3, 9.8, 10.0], "optB88-vdW": [-2.02, 0.19, 9.5, 9.9, 10.1], "RPBE": [-1.95, 0.51, 6.1, 7.1, 7.8], "bonds_at_the_saddle": "Zr–N 2.94 Å", "log10_prefactor": 11.5}, {"step": "Zr(N(CH3)2)2(Cp)* → Zr(N(CH3)2)(Cp)* + N(CH3)2*", "rev-vdW-DF2": [-0.78, 0.81, 5.6, 7.0, 8.1], "r²SCAN+rVV10": [-0.81, 0.94, 4.2, 5.9, 7.1], "optB88-vdW": [-0.74, 0.8, 5.7, 7.2, 8.2], "RPBE": [-1.02, 0.66, 7.1, 8.3, 9.1], "bonds_at_the_saddle": "Zr–N 3.86 Å", "log10_prefactor": 14.2}, {"step": "Zr(N(CH3)2)(Cp)* → Zr(Cp)* + N(CH3)2*", "rev-vdW-DF2": [-0.37, 1.02, 2.5, 4.4, 5.7], "r²SCAN+rVV10": [-0.36, 1.15, 1.1, 3.2, 4.7], "optB88-vdW": [-0.36, 0.99, 2.9, 4.6, 5.9], "RPBE": [-0.59, 0.81, 4.7, 6.2, 7.2], "bonds_at_the_saddle": "Zr–N 3.70 Å", "log10_prefactor": 13.3}, {"step": "Zr(Cp)* → Zr(cyclo[CCHCHCHCH])* + H*", "rev-vdW-DF2": [0.56, 1.76, -4.6, -1.7, 0.4], "r²SCAN+rVV10": [0.59, 1.84, -5.6, -2.5, -0.3], "optB88-vdW": [0.58, 1.83, -5.4, -2.3, -0.1], "RPBE": [0.76, 1.98, -7.0, -3.6, -1.2], "bonds_at_the_saddle": "C–H 1.61 Å", "log10_prefactor": 13.8}, {"step": "N(CH3)2* → CH3NCH2* + H*", "times": "3", "rev-vdW-DF2": [0.98, 1.55, -1.7, 1.0, 2.8], "r²SCAN+rVV10": [1.07, 1.67, -3.0, -0.1, 1.9], "optB88-vdW": [0.95, 1.49, -1.1, 1.4, 3.3], "RPBE": [1.18, 1.46, -0.7, 1.8, 3.5], "bonds_at_the_saddle": "C–H 2.05 Å", "log10_prefactor": 14.6}, {"step": "CH3NCH2* → CH3NCH2(g)", "times": "3", "rev-vdW-DF2": [1.59, 1.59, 1.7, 4.6, 6.5], "r²SCAN+rVV10": [1.68, 1.68, 0.8, 3.8, 5.9], "optB88-vdW": [1.64, 1.64, 1.2, 4.1, 6.2], "RPBE": [0.67, 0.67, 11.6, 12.7, 13.1], "log10_prefactor": 18.6}, {"step": "2 H* → H2*", "times": "2", "note": "Its top is the highest of several saddles.", "rev-vdW-DF2": [0.5, 1.0, 2.9, 4.7, 6.0], "r²SCAN+rVV10": [0.6, 1.1, 1.8, 3.8, 5.2], "optB88-vdW": [0.48, 1.07, 2.1, 4.1, 5.5], "RPBE": [0.38, 1.03, 2.6, 4.5, 5.8], "bonds_at_the_saddle": "H–H 1.08 Å", "log10_prefactor": 13.5}, {"step": "H2* → H2(g)", "times": "2", "rev-vdW-DF2": [0.06, 0.06, 11.4, 11.4, 11.3], "r²SCAN+rVV10": [0.05, 0.05, 11.5, 11.4, 11.4], "optB88-vdW": [0.07, 0.07, 11.3, 11.3, 11.2], "RPBE": [-0.01, 0.0, 12.1, 11.9, 11.8], "log10_prefactor": 11.9}]}, {"dose": "AlCl3", "sum": "Zr(cyclo[CCHCHCHCH])* + 5/2 [AlCl3]2(g) → ZrAl3(s) + 2 AlHCl2(g) + CCHCHCC* + 11 Cl*", "steps": [{"step": "Zr(cyclo[CCHCHCHCH])* → Zr* + cyclo[CCHCHCHCH]*", "rev-vdW-DF2": [1.69, 2.29, -10.9, -6.7, -3.7], "r²SCAN+rVV10": [1.77, 2.48, -12.9, -8.3, -5.1], "optB88-vdW": [1.63, 2.25, -10.5, -6.3, -3.4], "RPBE": [1.57, 2.3, -10.9, -6.7, -3.8], "bonds_at_the_saddle": "Zr–C 3.70 Å", "log10_prefactor": 13.5}, {"step": "[AlCl3]2(g) → 2 AlCl3*", "times": "5/2", "rev-vdW-DF2": [-3.17, 0.0, 4.6, 3.9, 2.5], "r²SCAN+rVV10": [-3.18, 0.0, 4.7, 4.5, 3.7], "optB88-vdW": [-3.1, 0.0, 4.7, 4.1, 2.8], "RPBE": [-1.85, 0.0, 2.6, 1.1, 0.0]}, {"step": "cyclo[CCHCHCHCH]* → cyclo[CCCHCHCH]* + H*", "rev-vdW-DF2": [-0.02, 0.97, 3.9, 5.4, 6.5], "r²SCAN+rVV10": [-0.03, 0.94, 4.2, 5.6, 6.7], "optB88-vdW": [0.04, 1.06, 2.9, 4.6, 5.8], "RPBE": [0.32, 1.26, 0.8, 2.8, 4.3], "bonds_at_the_saddle": "C–H 1.59 Å", "log10_prefactor": 14.0}, {"step": "cyclo[CCCHCHCH]* → CCHCHCHC*", "rev-vdW-DF2": [0.64, 0.98, 3.2, 5.0, 6.3], "r²SCAN+rVV10": [0.59, 1.03, 2.6, 4.5, 5.9], "optB88-vdW": [0.51, 0.91, 3.9, 5.6, 6.8], "RPBE": [0.65, 0.95, 3.5, 5.3, 6.5], "bonds_at_the_saddle": "C–C 2.25 Å", "log10_prefactor": 13.6}, {"step": "CCHCHCHC* → CCHCHCC* + H*", "rev-vdW-DF2": [0.2, 1.01, 3.7, 5.4, 6.5], "r²SCAN+rVV10": [0.18, 1.13, 2.4, 4.3, 5.6], "optB88-vdW": [0.2, 1.05, 3.3, 5.0, 6.2], "RPBE": [0.32, 1.18, 1.9, 3.8, 5.2], "bonds_at_the_saddle": "C–H 1.52 Å", "log10_prefactor": 14.2}, {"step": "AlCl3* → AlCl2* + Cl*", "times": "5", "rev-vdW-DF2": [-0.02, 0.14, 11.3, 11.6, 11.8], "r²SCAN+rVV10": [0.03, 0.19, 10.8, 11.2, 11.4], "optB88-vdW": [0.02, 0.16, 11.1, 11.4, 11.6], "RPBE": [-0.08, 0.15, 11.2, 11.5, 11.7], "bonds_at_the_saddle": "Al–Cl 2.97 Å", "log10_prefactor": 12.8}, {"step": "AlCl2* → AlCl* + Cl*", "times": "3", "rev-vdW-DF2": [0.1, 0.26, 9.9, 10.4, 10.7], "r²SCAN+rVV10": [0.02, 0.29, 9.6, 10.2, 10.6], "optB88-vdW": [0.12, 0.26, 9.9, 10.4, 10.7], "RPBE": [0.02, 0.23, 10.2, 10.7, 11.0], "bonds_at_the_saddle": "Al–Cl 3.08 Å", "log10_prefactor": 12.7}, {"step": "AlCl2* + H* → AlHCl2*", "times": "2", "rev-vdW-DF2": [-0.14, 0.16, 11.5, 11.8, 12.0], "r²SCAN+rVV10": [-0.2, 0.17, 11.4, 11.7, 11.9], "optB88-vdW": [-0.17, 0.14, 11.7, 12.0, 12.2], "RPBE": [-0.11, 0.17, 11.4, 11.7, 11.9], "bonds_at_the_saddle": "Al–H 3.12 Å", "log10_prefactor": 13.2}, {"step": "AlHCl2* → AlHCl2(g)", "times": "2", "rev-vdW-DF2": [2.16, 2.16, -5.3, -1.4, 1.2], "r²SCAN+rVV10": [2.34, 2.34, -7.2, -3.1, -0.1], "optB88-vdW": [2.11, 2.11, -4.7, -1.0, 1.6], "RPBE": [1.5, 1.5, 1.8, 4.4, 6.2], "log10_prefactor": 17.5}, {"step": "AlCl* → Al* + Cl*", "times": "3", "rev-vdW-DF2": [-0.34, 0.27, 9.5, 10.0, 10.3], "r²SCAN+rVV10": [-0.29, 0.42, 7.9, 8.7, 9.2], "optB88-vdW": [-0.33, 0.27, 9.5, 10.0, 10.3], "RPBE": [-0.24, 0.37, 8.5, 9.1, 9.6], "bonds_at_the_saddle": "Al–Cl 2.81 Å", "log10_prefactor": 12.4}, {"step": "Zr* → Zr(s)", "reaction_energy_eV": {"rev-vdW-DF2": -0.55, "r²SCAN+rVV10": -0.43, "optB88-vdW": -0.56, "RPBE": -0.34}}, {"step": "Zr(s) + Al* → ZrAl(s)", "reaction_energy_eV": {"rev-vdW-DF2": -0.96, "r²SCAN+rVV10": -1.11, "optB88-vdW": -0.94, "RPBE": -0.94}}, {"step": "1/2 ZrAl(s) + Al* → 1/2 ZrAl3(s)", "times": "2", "reaction_energy_eV": {"rev-vdW-DF2": -0.54, "r²SCAN+rVV10": -0.59, "optB88-vdW": -0.52, "RPBE": -0.49}}]}, {"dose": "H2", "sum": "CCHCHCC* + 19/2 H2(g) + 11 Cl* → 5/2 C2H4(g) + 11 HCl(g)", "steps": [{"step": "CCHCHCC* → CHCHC* + C2*", "rev-vdW-DF2": [0.45, 1.45, -2.4, 0.2, 2.0], "r²SCAN+rVV10": [0.57, 1.63, -4.2, -1.3, 0.7], "optB88-vdW": [0.47, 1.5, -3.0, -0.3, 1.6], "RPBE": [0.48, 1.58, -3.7, -0.9, 1.1], "bonds_at_the_saddle": "C–C 2.10 Å", "log10_prefactor": 13.0}, {"step": "CHCHC* → CHC* + CH*", "rev-vdW-DF2": [0.54, 1.36, -0.5, 1.9, 3.6], "r²SCAN+rVV10": [0.48, 1.34, -0.3, 2.0, 3.7], "optB88-vdW": [0.48, 1.32, -0.2, 2.2, 3.9], "RPBE": [0.64, 1.45, -1.5, 1.1, 2.9], "bonds_at_the_saddle": "C–C 2.09 Å", "log10_prefactor": 13.8}, {"step": "H2(g) → H2*", "times": "19/2", "rev-vdW-DF2": [-0.06, 0.0, 5.8, 5.7, 5.7], "r²SCAN+rVV10": [-0.05, 0.0, 5.8, 5.7, 5.7], "optB88-vdW": [-0.07, 0.0, 5.8, 5.7, 5.7], "RPBE": [0.01, 0.01, 5.8, 5.7, 5.7]}, {"step": "H2* → 2 H*", "times": "19/2", "note": "Its top is the highest of several saddles.", "rev-vdW-DF2": [-0.5, 0.49, 5.4, 6.1, 6.6], "r²SCAN+rVV10": [-0.6, 0.51, 5.2, 6.0, 6.5], "optB88-vdW": [-0.48, 0.59, 4.4, 5.3, 5.9], "RPBE": [-0.38, 0.65, 3.7, 4.7, 5.4], "bonds_at_the_saddle": "H–H 1.08 Å", "log10_prefactor": 10.4}, {"step": "C2* + H* → CHC*", "rev-vdW-DF2": [-0.36, 0.54, 7.3, 8.3, 9.0], "r²SCAN+rVV10": [-0.37, 0.61, 6.6, 7.7, 8.5], "optB88-vdW": [-0.32, 0.54, 7.3, 8.3, 9.0], "RPBE": [-0.36, 0.56, 7.1, 8.2, 8.9], "bonds_at_the_saddle": "C–H 1.86 Å", "log10_prefactor": 13.1}, {"step": "CHC* + H* → CH2C*", "times": "2", "rev-vdW-DF2": [-0.55, 0.65, 6.4, 7.6, 8.5], "r²SCAN+rVV10": [-0.56, 0.71, 5.7, 7.1, 8.0], "optB88-vdW": [-0.56, 0.66, 6.3, 7.6, 8.4], "RPBE": [-0.6, 0.66, 6.3, 7.6, 8.4], "bonds_at_the_saddle": "C–H 1.90 Å", "log10_prefactor": 13.3}, {"step": "CH2C* + H* → CH2CH*", "times": "2", "rev-vdW-DF2": [-0.07, 0.73, 5.5, 6.8, 7.8], "r²SCAN+rVV10": [-0.15, 0.75, 5.3, 6.7, 7.7], "optB88-vdW": [-0.07, 0.78, 5.0, 6.4, 7.5], "RPBE": [-0.33, 0.68, 6.1, 7.3, 8.2], "bonds_at_the_saddle": "C–H 1.65 Å", "log10_prefactor": 13.3}, {"step": "2 CH* → C2H2*", "times": "1/2", "rev-vdW-DF2": [-0.13, 0.97, 2.0, 3.8, 5.0], "r²SCAN+rVV10": [-0.02, 1.27, -1.2, 1.1, 2.8], "optB88-vdW": [-0.02, 1.03, 1.3, 3.3, 4.6], "RPBE": [-0.18, 0.96, 2.1, 3.9, 5.1], "bonds_at_the_saddle": "C–C 2.19 Å", "log10_prefactor": 12.3}, {"step": "C2H2* + H* → CH2CH*", "times": "1/2", "rev-vdW-DF2": [0.18, 1.01, 2.6, 4.5, 5.8], "r²SCAN+rVV10": [0.27, 1.22, 0.4, 2.6, 4.2], "optB88-vdW": [0.15, 1.04, 2.3, 4.2, 5.6], "RPBE": [-0.09, 1.02, 2.5, 4.4, 5.7], "bonds_at_the_saddle": "C–H 1.42 Å", "log10_prefactor": 13.3}, {"step": "CH2CH* + H* → C2H4*", "times": "5/2", "rev-vdW-DF2": [-0.28, 0.97, 2.6, 4.4, 5.6], "r²SCAN+rVV10": [-0.21, 1.04, 1.9, 3.8, 5.1], "optB88-vdW": [-0.31, 0.98, 2.5, 4.3, 5.6], "RPBE": [-0.34, 0.99, 2.5, 4.3, 5.5], "bonds_at_the_saddle": "C–H 1.57 Å", "log10_prefactor": 12.9}, {"step": "C2H4* → C2H4(g)", "times": "5/2", "rev-vdW-DF2": [1.03, 1.03, 6.1, 7.9, 9.1], "r²SCAN+rVV10": [1.08, 1.08, 5.6, 7.5, 8.8], "optB88-vdW": [1.08, 1.08, 5.6, 7.5, 8.8], "RPBE": [0.55, 0.55, 11.2, 12.1, 12.8], "log10_prefactor": 17.0}, {"step": "Cl* + H* → HCl*", "times": "11", "rev-vdW-DF2": [1.85, 1.92, -6.4, -2.9, -0.5], "r²SCAN+rVV10": [1.98, 2.08, -8.1, -4.3, -1.7], "optB88-vdW": [1.88, 1.98, -7.1, -3.5, -0.9], "RPBE": [1.66, 1.87, -6.0, -2.6, -0.2], "bonds_at_the_saddle": "Cl–H 1.48 Å", "log10_prefactor": 13.9}, {"step": "HCl* → HCl(g)", "times": "11", "rev-vdW-DF2": [0.26, 0.26, 11.2, 11.6, 11.8], "r²SCAN+rVV10": [0.25, 0.25, 11.3, 11.7, 11.9], "optB88-vdW": [0.29, 0.29, 11.0, 11.4, 11.6], "RPBE": [0.04, 0.04, 13.0, 13.1, 13.1], "log10_prefactor": 13.9}]}]}, "competing_reactions": {"fastest_steps_of_each_reactant_and_ligand": {"Zr(N(CH3)2)3(Cp)*": [{"step": "Zr(N(CH3)2)3(Cp)* → Zr(N(CH3)2)2(Cp)* + N(CH3)2*", "values": "as above"}, {"step": "Zr(N(CH3)2)3(Cp)* → Zr(N(CH3)2)3Cp(g)", "rev-vdW-DF2": [1.64, 1.64, 5.0, 7.8, 9.8], "r²SCAN+rVV10": [1.84, 1.84, 2.9, 6.1, 8.3], "optB88-vdW": [1.74, 1.74, 4.0, 7.0, 9.0], "RPBE": [-0.44, 0.0, 13.0, 13.1, 13.1], "log10_prefactor": 22.2}, {"step": "Zr(N(CH3)2)3(Cp)* → Zr(CH3NCH2)(N(CH3)2)2(Cp)* + H*", "rev-vdW-DF2": [-0.61, 0.68, 5.8, 6.9, 7.6], "r²SCAN+rVV10": [-0.64, 0.76, 4.9, 6.1, 6.9], "optB88-vdW": [-0.6, 0.73, 5.3, 6.4, 7.2], "RPBE": [-0.22, 1.06, 1.8, 3.5, 4.7], "bonds_at_the_saddle": "C–H 1.54 Å", "log10_prefactor": 12.8}], "AlCl3*": [{"step": "AlCl3* → AlCl2* + Cl*", "values": "as above"}, {"step": "AlCl3* → AlCl3(g)", "rev-vdW-DF2": [2.21, 2.21, -6.4, -2.5, 0.3], "r²SCAN+rVV10": [2.31, 2.31, -7.4, -3.3, -0.4], "optB88-vdW": [2.2, 2.2, -6.2, -2.3, 0.4], "RPBE": [1.38, 1.38, 2.5, 4.9, 6.5], "log10_prefactor": 17.0}], "H2*": [{"step": "H2* → H2(g)", "values": "as above"}, {"step": "H2* → 2 H*", "values": "as above"}], "N(CH3)2*": [{"step": "N(CH3)2* → CH3NCH2* + H*", "values": "as above"}, {"step": "N(CH3)2* → CH3N* + CH3*", "rev-vdW-DF2": [-0.1, 2.13, -7.3, -3.5, -0.8], "r²SCAN+rVV10": [-0.07, 2.31, -9.1, -5.0, -2.1], "optB88-vdW": [-0.21, 2.08, -6.7, -3.0, -0.4], "RPBE": [-0.07, 2.15, -7.4, -3.6, -0.9], "bonds_at_the_saddle": "N–C 2.25 Å", "log10_prefactor": 15.3}], "(Cp)*": [{"step": "(Cp)* → cyclo[CCHCHCHCH]* + H*", "rev-vdW-DF2": [0.28, 1.22, 1.5, 3.5, 4.9], "r²SCAN+rVV10": [0.3, 1.29, 0.8, 2.9, 4.4], "optB88-vdW": [0.25, 1.32, 0.5, 2.7, 4.2], "RPBE": [0.3, 1.41, -0.5, 1.8, 3.4], "bonds_at_the_saddle": "C–H 1.67 Å", "log10_prefactor": 14.2}]}, "the_precursor_alone": {"about": "One dose and purge of the precursor on the clean face at 400 °C, in rev-vdW-DF2's simulation.", "gases_given_off_less_taken_up_per_nm2": {"H2(g)": 6.7, "Zr(N(CH3)2)3Cp(g)": -0.93, "CH3NCH2(g)": 0.49, "C2H2(g)": 0.021, "HCN(g)": 0.014}, "left_on_each_nm2": {"N*": 2.3, "C*": 0.79, "Zr(cyclo[CCHCHCHCH])*": 0.6, "C2*": 0.42, "Zr(Cp)*": 0.33, "CCHCHCC*": 0.29}, "one_of_its_routes": "Zr(N(CH3)2)3Cp(g) → Zr(Cp)* + 3 CH3NCH2(g) + 3/2 H2(g)", "steps": [{"step": "Zr(N(CH3)2)3Cp(g) → Zr(N(CH3)2)3(Cp)*", "values": "as above"}, {"step": "Zr(N(CH3)2)3(Cp)* → Zr(N(CH3)2)2(Cp)* + N(CH3)2*", "values": "as above"}, {"step": "Zr(N(CH3)2)2(Cp)* → Zr(N(CH3)2)(Cp)* + N(CH3)2*", "values": "as above"}, {"step": "Zr(N(CH3)2)(Cp)* → Zr(Cp)* + N(CH3)2*", "values": "as above"}, {"step": "N(CH3)2* → CH3NCH2* + H*", "times": "3", "values": "as above"}, {"step": "CH3NCH2* → CH3NCH2(g)", "times": "3", "values": "as above"}, {"step": "2 H* → H2*", "times": "3/2", "values": "as above"}, {"step": "H2* → H2(g)", "times": "3/2", "values": "as above"}]}, "by_thermodynamics": {"about": "Each reactant's most favourable overall reaction by itself or with the film, whatever its rate, among the calculated solids and this network's gases, by rev-vdW-DF2's free energy at 300 °C.", "Zr(N(CH3)2)3Cp": {"reaction": "49/13 ZrAl3(s) + Zr(N(CH3)2)3Cp(g) → 27/13 Al4C3(s) + 3 AlN(s) + 62/13 ZrC(s) + 23/2 H2(g)", "electronic energy, and free energy at 200, 300 and 400 °C with each gas at 1 bar, in eV": {"rev-vdW-DF2": [-9.28, -16.95, -17.99, -19.06], "r²SCAN+rVV10": [-9.88, -17.55, -18.59, -19.66], "optB88-vdW": [-11.22, -18.89, -19.93, -21.0], "RPBE": [-4.07, -11.74, -12.77, -13.85]}, "agreement": "The functionals agree on the sign at 300 °C, where they differ by up to 7.16 eV, or 41% of its mean size."}, "AlCl3": {"reaction": "AlCl3(g) → 1/2 [AlCl3]2(g)", "electronic energy, and free energy at 200, 300 and 400 °C with each gas at 1 bar, in eV": {"rev-vdW-DF2": [-0.63, -0.22, -0.14, -0.06], "r²SCAN+rVV10": [-0.72, -0.3, -0.23, -0.15], "optB88-vdW": [-0.65, -0.24, -0.16, -0.08], "RPBE": [-0.46, -0.05, 0.03, 0.11]}, "agreement": "The functionals disagree on the sign at 300 °C, where they differ by up to 0.26 eV, or 186% of its mean size."}, "H2": "none"}, "decomposition_in_the_gas": {"method": "Single points in Gaussian bases in our DFT code, on PBE0-D3(BJ) structures, for the single steps that a search with the learned potential OrbMol-v2 found likeliest. Saddles have transition-state theory's rates, and bonds that break without one a ceiling, from rejoining at every collision. The rates are for 10 Pa of the vapour in 100 Pa of N2, and are forward ones alone, so less is lost where the products rejoin. Surfaces, chains and routes of several steps aren't counted, and can be far faster. Against 5 measured rates of silanes' and aluminium alkyls' eliminations at high pressure, the rates were off by a mean factor of 18.1 in ωB97M-V, 19.8 in PBE0-D3(BJ) and 86.0 in r²SCAN-D4. As free-energy barriers, in ωB97M-V, 8 differences between them of over 0.2 eV (0.68 on average) were 29% off, and 100% had the right sign. So ωB97M-V missed our pass mark (tenfold, with differences under 50% off and 85% right in sign). No transition metal's rate was checked, nor the slowing at low pressure. These rates aren't in the simulation.", "Zr(N(CH3)2)3Cp": {"fastest_at_400_°C": "Zr(N(CH3)2)3Cp → Zr(CH3NCH2)(N(CH3)2)Cp + HN(CH3)2", "log10 of the calculated channels' forward rate per second at 200, 300 and 400 °C": {"ωB97M-V": [-3.5, 0.3, 2.1], "PBE0-D3(BJ)": [-3.2, 0.6, 3.2], "r²SCAN-D4": [-3.8, 0.2, 3.0], "ωB97M(2)": [-3.7, 0.2, 2.3]}}, "AlCl3": {"fastest_at_400_°C": "AlCl3 → AlCl2 + Cl", "log10 of a ceiling on the calculated channels' forward rate per second at 200, 300 and 400 °C": {"ωB97M-V": [-40.4, -30.4, -24.0], "PBE0-D3(BJ)": [-38.6, -28.8, -22.6], "r²SCAN-D4": [-38.8, -29.1, -22.9], "ωB97M(2)": [-39.3, -29.6, -23.4], "CCSD(T)": [-39.3, -29.6, -23.4]}, "notes_on_the_results": {"doubts": ["The splitting of Al2Cl6 isn't counted as decomposition. In ωB97M-V, 0.134% of the formula units in 10 Pa are single AlCl3 at 100 °C, and 99.8% at 400 °C. The total lacks their reactions with each other, and the oligomers' own channels."]}}, "H2": {"fastest_at_400_°C": "H2 → 2 H", "log10 of a ceiling on the calculated channels' forward rate per second at 200, 300 and 400 °C": {"ωB97M-V": [-39.8, -31.6, -25.8], "PBE0-D3(BJ)": [-38.0, -30.1, -24.5], "r²SCAN-D4": [-39.4, -31.3, -25.6], "ωB97M(2)": [-39.8, -31.6, -25.8], "CCSD(T)": [-40.2, -31.9, -26.1]}}}}, "simulated_growth": {"about": "Simulated every 25 °C. Growth is the metal's atoms a nm² in the last cycle, and counts from 0.15. It's unlimited, as in chemical vapour deposition, if it's over 30 or if a dose of the precursor by itself still deposits over a quarter as much after 200 to 1,900 s of it, on the shared steps, which lack any traps or routes that this cycle's add. That deposit may then still be changing, by tenfold or more. What one reactant deposits otherwise is named at about that share, and etching is a net loss of the metal. Such rates assume an endless supply of gas. Self-limited growth needn't be saturated, since the cycle may clear the residues that stop a reactant by itself. A window is where growth is self-limited, the metal's share of the deposit is within 9 at.% of the film's, the precursor doesn't go on depositing with its residues, and no foreign solid is named. One is named only if it's favoured at the end of every dose (in unlimited growth, of the precursor's), among the elements and the incomplete set of compounds, nearly all binary, that were calculated. The face also has to hold over one atom a nm² of each of its foreign elements, even if only in whole ligands, so a solid may be favoured within a window too. Of several, the one that gains most for each of its atoms is named, though another may be more stable. All four functionals put every checked deposition from a halide, a carbonyl or RuO4 too far uphill, by about half of its enthalpy's mean size, so a lack of growth, or etching, may be false even where they agree.", "doubt": "The precursor's carbon has no sink in the model's main runs, so any that stays shuts the face, and limits the growth by assumption. A lack of deposition by the precursor alone, or a window's upper end, is therefore no sign that it's stable. In the other limit, if its carbon can also become graphite with no barrier, which may be too easy, the precursor alone first goes on depositing at 500 °C in rev-vdW-DF2. Only bare C atoms and chains become graphite, so any other fragments can jam the face, and delay that by over 100 K. In rev-vdW-DF2 at 325 to 400 °C a dose converts or removes nearly all of the main solid in the one layer within reach, so with a deeper reach it might go on.", "rev-vdW-DF2": {"outcomes": {"50 to 200 °C": "no growth of ZrAl3, with solid ZrC favoured", "225 to 275 °C": "no growth of ZrAl3, with solid ZrN favoured", "300 °C": "etching, with solid ZrN favoured", "325 to 350 °C": "etching, with solid ZrN favoured; a dose converts or removes nearly all of the main solid within reach, so the amounts may depend on that assumed depth", "375 to 475 °C": "etching, with solid C favoured; a dose converts or removes nearly all of the main solid within reach, so the amounts may depend on that assumed depth", "500 °C": "etching, with solid ZrC favoured; a dose converts or removes nearly all of the main solid within reach, so the amounts may depend on that assumed depth", "525 °C": "etching, with solid ZrN favoured; a dose converts or removes nearly all of the main solid within reach, so the amounts may depend on that assumed depth", "550 to 650 °C": "etching; a dose converts or removes nearly all of the main solid within reach, so the amounts may depend on that assumed depth"}, "°C": [100, 150, 200, 250, 300, 350, 400], "Zr in a cycle": [0, 0, 0, -0.018, -0.32, -3.7, -3.8], "Al in a cycle": [-0.0052, 0, 0, -0.053, -0.96, -11, -11], "Zr from the precursor alone, with no sink for its carbon": [0, 0, 0, 0, 0, 0, 0], "Zr from the precursor alone, if its residues can form solids, and its carbon graphite, with no barrier": [0, 0, 0, 0, 0, 0, 0], "where_the_film_loses_almost_only_Al,_which_can't_last": "50 and 100 to 125 °C", "C left in broken ligands by its first dose": [0, 0, 0, 2.6, 4.4, 6.4, 7.5], "at_275_°C_where_the_cycles_give_no_growth": {"left_on_each_nm2": {"Cl*": 2.6, "Zr(Cp)*": 2.2, "N*": 1.8, "Zr(cyclo[CCHCHCHCH])*": 0.052}}}, "r²SCAN+rVV10": {"outcomes": {"50 °C": "no growth of ZrAl3, with solid AlN favoured", "75 to 250 °C": "no growth of ZrAl3, with solid ZrC favoured", "275 to 300 °C": "no growth of ZrAl3, with solid AlN favoured", "325 °C": "no growth of ZrAl3, with solid ZrC favoured", "350 °C": "no growth of ZrAl3, with solid ZrN favoured", "375 to 400 °C": "no growth of ZrAl3, with solid AlN favoured", "425 to 475 °C": "etching, with solid AlN favoured", "500 °C": "etching, with solid ZrC favoured; a dose converts or removes nearly all of the main solid within reach, so the amounts may depend on that assumed depth", "525 to 550 °C": "etching, with solid ZrN favoured; a dose converts or removes nearly all of the main solid within reach, so the amounts may depend on that assumed depth", "575 °C": "etching, with solid ZrC favoured; a dose converts or removes nearly all of the main solid within reach, so the amounts may depend on that assumed depth", "600 to 625 °C": "etching, with solid ZrN favoured; a dose converts or removes nearly all of the main solid within reach, so the amounts may depend on that assumed depth", "650 °C": "etching; a dose converts or removes nearly all of the main solid within reach, so the amounts may depend on that assumed depth"}, "°C": [100, 150, 200, 250, 300, 350, 400], "Zr in a cycle": [0, 0, 0, 0, 0, -0.043, -0.14], "Al in a cycle": [0, 0, 0, 0, -0.026, -0.13, -0.41], "Zr from the precursor alone, with no sink for its carbon": [0, 0, 0, 0, 0, 0, 0], "Zr from the precursor alone, if its residues can form solids, and its carbon graphite, with no barrier": [0, 0, 0, 0, 0, 0, 0], "where_the_film_loses_almost_only_Al,_which_can't_last": "275 to 300 °C", "C left in broken ligands by its first dose": [0, 0, 0, 0, 2.3, 3.3, 5.9], "at_400_°C_where_the_cycles_give_no_growth": {"left_on_each_nm2": {"N*": 2.1, "Cl*": 1.7, "Zr(Cp)*": 1.4, "Zr(cyclo[CCHCHCHCH])*": 0.74}}}, "optB88-vdW": {"outcomes": {"50 to 250 °C": "no growth of ZrAl3, with solid ZrC favoured", "275 °C": "etching, with solid ZrC favoured", "300 °C": "etching, with solid ZrC favoured; a dose converts or removes nearly all of the main solid within reach, so the amounts may depend on that assumed depth", "325 °C": "etching, with solid ZrN favoured; a dose converts or removes nearly all of the main solid within reach, so the amounts may depend on that assumed depth", "350 to 500 °C": "etching, with solid C favoured; a dose converts or removes nearly all of the main solid within reach, so the amounts may depend on that assumed depth", "525 to 550 °C": "etching, with solid ZrN favoured; a dose converts or removes nearly all of the main solid within reach, so the amounts may depend on that assumed depth", "575 to 650 °C": "etching; a dose converts or removes nearly all of the main solid within reach, so the amounts may depend on that assumed depth"}, "°C": [100, 150, 200, 250, 300, 350, 400], "Zr in a cycle": [0, -0.0053, 0, -0.054, -1.2, -3.8, -3.8], "Al in a cycle": [-0.012, -0.02, -0.0069, -0.16, -3.5, -11, -11], "Zr from the precursor alone, with no sink for its carbon": [0, 0, 0, 0, 0, 0, 0], "Zr from the precursor alone, if its residues can form solids, and its carbon graphite, with no barrier": [0, 0, 0, 0, 0, 0, 0], "where_the_film_loses_almost_only_Al,_which_can't_last": "75 to 125 and 175 °C", "C left in broken ligands by its first dose": [0, 0, 0.2, 1.9, 3.3, 4.9, 6.6], "at_250_°C_where_the_cycles_give_no_growth": {"left_on_each_nm2": {"Cl*": 2.5, "Zr(Cp)*": 2.5, "N*": 0.96, "AlCl3*": 0.24}}}, "RPBE": {"outcomes": {"50 to 225 °C": "no growth of ZrAl3", "250 to 275 °C": "etching", "300 to 650 °C": "etching; a dose converts or removes nearly all of the main solid within reach, so the amounts may depend on that assumed depth"}, "°C": [100, 150, 200, 250, 300, 350, 400], "Zr in a cycle": [0, 0, -0.0084, -0.3, -3.8, -3.8, -3.8], "Al in a cycle": [0, -0.0071, -0.029, -0.9, -11, -11, -11], "Zr from the precursor alone, with no sink for its carbon": [0, 0, 0, 0, 0, 0, 0], "Zr from the precursor alone, if its residues can form solids, and its carbon graphite, with no barrier": [0, 0, 0, 0, 0, 0, 0], "still_changing_in_the_last_cycle": "200 °C", "where_the_film_loses_almost_only_Al,_which_can't_last": "125 to 175 °C", "C left in broken ligands by its first dose": [0, 0, 0, 0, 0, 0, 0], "at_225_°C_where_the_cycles_give_no_growth": {"left_on_each_nm2": {"Cl*": 1.2}}}, "rev-vdW-DF2, if every adsorbate crowds every other": {"50 to 250 °C": "no growth of ZrAl3, with solid ZrC favoured", "275 °C": "no growth of ZrAl3, with solid ZrN favoured", "300 °C": "etching, with solid ZrN favoured", "325 °C": "etching, with solid ZrC favoured", "350 °C": "etching, with solid ZrN favoured; a dose converts or removes nearly all of the main solid within reach, so the amounts may depend on that assumed depth", "375 to 500 °C": "etching, with solid ZrC favoured; a dose converts or removes nearly all of the main solid within reach, so the amounts may depend on that assumed depth", "525 to 550 °C": "etching; a dose converts or removes nearly all of the main solid within reach, so the amounts may depend on that assumed depth; the precursor by itself deposits more if its residues can form ZrC", "575 to 650 °C": "etching; a dose converts or removes nearly all of the main solid within reach, so the amounts may depend on that assumed depth"}, "rev-vdW-DF2, if a metal atom can join or leave the film with one halogen, as at a kink": {"50 to 150 °C": "no growth of ZrAl3, with solid ZrC favoured", "175 °C": "no growth of ZrAl3, with solid C favoured", "200 °C": "no growth of ZrAl3, with solid ZrC favoured", "225 °C": "no growth of ZrAl3, with solid AlN favoured", "250 to 275 °C": "etching, with solid AlN favoured", "300 to 325 °C": "etching, with solid AlN favoured; a dose converts or removes nearly all of the main solid within reach, so the amounts may depend on that assumed depth", "350 to 500 °C": "etching, with solid C favoured; a dose converts or removes nearly all of the main solid within reach, so the amounts may depend on that assumed depth", "525 to 650 °C": "etching; a dose converts or removes nearly all of the main solid within reach, so the amounts may depend on that assumed depth"}}, "one_simulated_cycle": {"about": "Cycle 100 of rev-vdW-DF2's simulation at 400 °C, on each nm². Only the largest amounts are given.", "doses": [{"dose": "Zr(N(CH3)2)3Cp", "gases_given_off_less_taken_up": {"AlCl3(g)": 0.96, "AlCl(g)": 0.44, "ZrCl4(g)": 0.21, "H2(g)": 0.14, "CH3NCH2(g)": 0.036, "Zr(N(CH3)2)3Cp(g)": -0.013}, "left_after_its_purge": {"Zr(cyclo[CCHCHCHCH])*": 1.7, "Cl*": 1.3, "N*": 1.2, "Zr(Cp)*": 0.56, "Al*": 0.077}, "change_in_solids": {"ZrAl3(s)": -1.0, "ZrAl2(s)": 0.72, "Zr2Al3(s)": 0.043}}, {"dose": "AlCl3", "gases_given_off_less_taken_up": {"AlCl(g)": 24, "AlCl3(g)": -14, "ZrCl4(g)": 3.5, "AlHCl2(g)": 0.52, "[AlCl3]2(g)": -0.16}, "left_after_its_purge": {"Cl*": 6.4, "Zr(cyclo[CCHCHCHCH])*": 2.2, "N*": 1.2, "C*": 0.062, "Zr(Cp)*": 0.051}, "change_in_solids": {"ZrAl3(s)": -2.7, "ZrAl2(s)": -0.72, "Zr2Al3(s)": -0.043}}, {"dose": "H2", "gases_given_off_less_taken_up": {"HCl(g)": 0.97, "H2(g)": -0.87, "C2H2(g)": 0.019, "HCN(g)": 0.0093}, "left_after_its_purge": {"Cl*": 5.4, "Zr(cyclo[CCHCHCHCH])*": 1.4, "N*": 1.2, "Zr(Cp)*": 0.77}, "change_in_solids": {}}], "atoms_still_piling_up_in_each_cycle": {"C": 0.015, "H": 0.013}}, "simulated_window_up_to_400_°C": {"rev-vdW-DF2": "none", "r²SCAN+rVV10": "none", "optB88-vdW": "none", "RPBE": "none", "agreement": "No functional has one.", "rev-vdW-DF2, if every adsorbate crowds every other": "none", "rev-vdW-DF2, if a metal atom can join or leave the film with one halogen, as at a kink": "none"}}